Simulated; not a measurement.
{"property": "hyperfine couplings of a paramagnetic defect, as ESR and ENDOR would see them", "host": "β-Ga₂O₃", "formula": "Ga2O3", "defect": "Al on a site of Ga next to Fe on a site of Ga", "symbol": "Al_Ga–Fe_Ga", "charge": 0, "spin_S": "5/2", "lies_on": "site 2 of Ga's 2 kinds (6 O at a mean 2.00 Å in the crystal) and site 2 of Ga's 2 kinds (6 O at a mean 2.00 Å in the crystal)", "method": "Every coupling is calculated by DFT, and not measured, in the plane-wave PAW program VASP 6.6.1 (a patched build), with the tensors as in Szász, Hornos, Marsman and Gali (Phys. Rev. B 88, 075202). Each is under its method's name: the screened hybrid HSE06; DD-PBE0, an unscreened hybrid with a share of 1/ε∞ = 0.265 of exact exchange (with ε∞ from r²SCAN in our DFT code); the meta-GGA r²SCAN; or the GGA PBEsol. With less exact exchange a trapped carrier tends to spread further. The cell has 170 sites, on r²SCAN's lattice from our DFT code, with the Γ point alone, a cutoff of 405 eV and the PAW files Al_GW, Fe_pv, Ga_d_GW and O. The starting structure and the spin came from an earlier search over sites, shapes and spins, in r²SCAN and HSE06 in our DFT code. HSE06 relaxed it at that spin, aiming at forces under 0.05 eV/Å. Each method was then made self-consistent at that one structure and spin, from HSE06's orbitals. The contact term includes VASP's perturbative term for the core's polarisation at Fe and O, which VASP finds with a GGA's potential in every method. It leaves out the frozen core's polarisation at Al and Ga. No zero-field splitting is given, since this method can't give one for spins on heavier atoms or on separate anions. The calculation is scalar-relativistic, with no spin–orbit coupling, and so has no g shift and no orbital term. It has no vibrations either. Nuclear spins, moments and abundances are from EasySpin's table, after Stone (IAEA INDC(NDS)-0658 and 0650).", "lab_check": "For transition-metal guests' own nuclei, the method missed its check against 28 measured couplings: HSE06's median error in a coupling's size was 39%, with 8 within 30%. DD-PBE0's was 39%, r²SCAN's 51% and PBEsol's 48%. Even the 16 d³ and d⁵ ions of V to Fe, which have little orbital moment, were all too small in size in HSE06, by 30 to 57%. The 5 d⁷ and d⁸ ions of Co, Ni and Cu, whose orbital term is left out, were all too large, by 15 to 216%. For nuclei other than transition-metal guests' own, the method passed its check against 73 measured couplings of 45 centres: HSE06's median error in a coupling's size was 7%, with 65 within 30%. DD-PBE0's was 7%, r²SCAN's 10% and PBEsol's 19%. HSE06's median error in 16 measured quadrupole couplings' sizes was 8%, and 58 of 71 centres had the point group of their source's model. Signs weren't checked, and many of the measured values were read from abstracts or from others' tables. Another 8 measured centres have no finished calculation.", "known_error": "In tests in HSE06 on a few centres, the largest coupling of the atom with the most spin changed by up to 7% in a cell twice as large (5 centres, in SiC, AlN, Si₃N₄ and HfO₂), by up to 3% with a higher cutoff and finer grids (9 centres), and by under 1% when relaxed further (10). In the first two of those tests, weaker couplings changed by up to 11% and 6%. All of those were at the Γ point. For five more centres in smaller cells of InGaZnO₄, In₂O₃ and ZnO, three of them at a mean-value point, the higher cutoff and finer grids changed none by over 4%. In narrower gaps the spin reaches further, and the errors are larger: for Se⁺ in Si, in PBEsol, 512 sites on a mesh changed the nearest Si's coupling by about 20%, and a weaker one by over a factor of two. Each PAW file was tested on a few small radicals or free ions, against all-electron X2C in PySCF in the same functional, with the coupling's operator by our own code. Each isotope below has VASP's error in a for the worst test with s-like spin, and for the worst with pure p or d spin, whose a comes from polarisation alone, where there was such a test. Those errors are percentages of the all-electron HSE06 value, and a positive one lies on the side away from zero. With p or d spin, much of r²SCAN's and PBEsol's difference from HSE06 in a is this error in the core's treatment, so b and the atoms' spins compare the functionals more fairly. The field gradients weren't tested in that way. Quadrupole couplings of B, Zn, Ga, Ge and In may be somewhat off. Searching 61 defects again, with three times the random moves, found a lower state at 7 of their 183 stable charges (4%).", "definitions": "Couplings are for H = S·A·I, with the state's whole spin S, and include the sign of the isotope's magnetic moment. The isotropic part a is the contact term. The axial part b is half of the dipolar principal value of largest size, so an axial tensor has a + 2b along its axis and a − b across it. At g = 2, 28.0 MHz splits a line by 1 mT. Vzz is the electric field gradient's principal value of largest size, and η is |Vxx − Vyy|/|Vzz|. In the methods other than HSE06, b and Vzz are from the principal values whose axes lie nearest to HSE06's. An atom's spin is the net spin, in electrons, of all the space that is nearer to it than to any other atom, so a vacancy's is shared among its neighbours. The parts by angular momentum are those within its PAW sphere, which misses much of a diffuse orbital and can take in some of a neighbour's. Places are in Å from the defect's middle. They and the axes are in the Cartesian frame of the primitive cell below. A small v is a vacancy.", "notes": ["Spin lies in the d shell of Fe. Except in high-spin d⁵ and octahedral d³, the missing orbital term can change its couplings by up to a factor of three, or even their sign.", "The quadrupole coupling of Al may be somewhat too small, through its PAW file."], "structure_in_HSE06": {"in_words": "One Al lies on a 6-fold site of Ga, with 6 O at 1.89 to 2.00 Å. One Fe lies on a 6-fold site of Ga, with 6 O at 1.96 to 2.14 Å. Those two atoms are 3.03 Å apart.", "atoms_as_element_x_y_z_spin": ["Al 0.00 1.51 0.03 0.00", "Fe 0.00 -1.51 -0.03 4.31", "O 0.32 2.97 -1.12 0.00", "O -1.86 1.50 -0.31 0.00", "O 0.32 0.07 -1.14 0.14", "O 1.85 1.51 0.66 0.00", "O -1.93 -1.53 -0.33 0.11", "O 0.35 -3.07 -1.17 0.14", "O -0.16 0.06 1.40 0.07", "O -0.17 2.98 1.39 0.00", "O 1.91 -1.53 0.70 0.09", "O -0.16 -3.07 1.42 0.07"]}, "spin_on_all_atoms_by_element": {"HSE06": {"Al": 0.0, "Fe": 4.31, "Ga": 0.03, "O": 0.66}, "DD-PBE0": {"Al": 0.0, "Fe": 4.32, "Ga": 0.03, "O": 0.64}, "r²SCAN": {"Al": 0.0, "Fe": 4.2, "Ga": 0.04, "O": 0.76}, "PBEsol": {"Al": 0.0, "Fe": 4.06, "Ga": 0.06, "O": 0.88}}, "isotopes": {"⁵⁷Fe": {"I": "1/2", "γ/2π_MHz/T": 1.379, "natural_abundance_percent": 2.119, "tests_on_radicals": {"with pure d spin": {"all_electron_a_in_HSE06_MHz": -40.0, "VASP's_error_percent": {"HSE06": -3, "r²SCAN": 23, "PBEsol": 2}}}}, "²⁷Al": {"I": "5/2", "γ/2π_MHz/T": 11.103, "Q_barn": 0.1466, "natural_abundance_percent": 100.0, "tests_on_radicals": {"with s-like spin": {"all_electron_a_in_HSE06_MHz": 640, "VASP's_error_percent": {"HSE06": -1, "r²SCAN": -5, "PBEsol": 0}}, "with pure p spin": {"all_electron_a_in_HSE06_MHz": -118, "VASP's_error_percent": {"HSE06": 4, "r²SCAN": 11, "PBEsol": -4}}, "VASP's_error_in_b_in_HSE06_percent": 0}}, "¹⁷O": {"I": "5/2", "γ/2π_MHz/T": -5.774, "Q_barn": -0.0256, "natural_abundance_percent": 0.038, "tests_on_radicals": {"with s-like spin": {"all_electron_a_in_HSE06_MHz": -275, "VASP's_error_percent": {"HSE06": 3, "r²SCAN": 15, "PBEsol": 6}}, "with pure p spin": {"all_electron_a_in_HSE06_MHz": -58.8, "VASP's_error_percent": {"HSE06": 5, "r²SCAN": 69, "PBEsol": 19}}, "VASP's_error_in_b_in_HSE06_percent": 2}}, "⁶⁹Ga": {"I": "3/2", "γ/2π_MHz/T": 10.248, "Q_barn": 0.171, "natural_abundance_percent": 60.108, "tests_on_radicals": {"with s-like spin": {"all_electron_a_in_HSE06_MHz": 1783, "VASP's_error_percent": {"HSE06": -1, "r²SCAN": -3, "PBEsol": 0}}, "with pure p spin": {"all_electron_a_in_HSE06_MHz": -310, "VASP's_error_percent": {"HSE06": 22, "r²SCAN": 31, "PBEsol": 5}}, "VASP's_error_in_b_in_HSE06_percent": -2}}}, "about_the_shells": "No symmetry was imposed on the runs. The approximate point group has those of the crystal's operations that keep the nearby atoms within 0.07 Å (0.2 Å in a flexible network, if its bonds match), and the main spins and their couplings within 15%, in HSE06 or on a mesh if one was run. Spins and tensors are averaged over it, since the supercell and its k-point often have less symmetry than the defect. Where they split like nuclei by more than that, the group found is too low. A shell is the nuclei of one element that lie about as far from the defect's middle and whose principal values match within about 5% of the largest, by symmetry or by chance. Its values are their mean, and its place, neighbours and axis are those of one of them. Only the defect's own atoms, those with the most spin and the most strongly coupled are given, and none that lies nearly as close to the defect's image in the next cell. The values are for one frozen structure, whose spin can be gathered on fewer atoms than ESR finds. A real centre that hops or tunnels between like distortions shows their average, and one on another of the host's sites may differ.", "approximate_point_group": "C1", "shells": [{"nucleus": "⁵⁷Fe", "count": 1, "role": "the defect's own and the one with the most spin in HSE06", "place_Å": "0.00 -1.51 -0.03", "neighbours": "6 O at 1.96 to 2.14 Å", "spin_on_each_atom": {"HSE06": 4.31, "DD-PBE0": 4.323, "r²SCAN": 4.199, "PBEsol": 4.057}, "spin_in_its_sphere_in_HSE06": {"s": 0.013, "p": 0.021, "d": 4.237}, "isotropic_a_MHz": {"HSE06": -20.7, "DD-PBE0": -21.0, "r²SCAN": -16.5, "PBEsol": -16.2}, "core's_part_of_a_in_HSE06_MHz": -30.0, "axial_b_MHz": {"HSE06": 0.09, "DD-PBE0": 0.09, "r²SCAN": 0.12, "PBEsol": 0.16}, "principal_values_in_HSE06_MHz": [-20.8, -20.8, -20.5], "axis_of_b_in_HSE06": "-0.01 1.00 0.03"}, {"nucleus": "²⁷Al", "count": 1, "role": "the defect's own", "place_Å": "0.00 1.51 0.03", "from_the_nearest_atom_with_the_most_spin_Å": 3.03, "neighbours": "6 O at 1.89 to 2.00 Å", "spin_on_each_atom": {"HSE06": 0.002, "DD-PBE0": 0.002, "r²SCAN": 0.003, "PBEsol": 0.004}, "spin_in_its_sphere_in_HSE06": {"s": 0.001, "p": 0.001}, "isotropic_a_MHz": {"HSE06": 1.1, "DD-PBE0": 1.08, "r²SCAN": 1.26, "PBEsol": 1.9}, "axial_b_MHz": {"HSE06": 0.73, "DD-PBE0": 0.73, "r²SCAN": 0.73, "PBEsol": 0.73}, "principal_values_in_HSE06_MHz": [2.56, 0.48, 0.25], "axis_of_b_in_HSE06": "-0.02 1.00 0.08", "quadrupole_coupling_eQVzz/h_MHz": {"HSE06": 2.33, "DD-PBE0": 2.34, "r²SCAN": 2.15, "PBEsol": 2.18}, "η_in_HSE06": 0.13}, {"nucleus": "¹⁷O", "count": 1, "place_Å": "-1.93 -1.53 -0.33", "from_the_nearest_atom_with_the_most_spin_Å": 1.96, "neighbours": "2 Ga at 1.83 Å and 1 Fe at 1.96 Å", "spin_on_each_atom": {"HSE06": 0.11, "DD-PBE0": 0.109, "r²SCAN": 0.127, "PBEsol": 0.146}, "spin_in_its_sphere_in_HSE06": {"s": 0.009, "p": 0.084}, "isotropic_a_MHz": {"HSE06": -15.8, "DD-PBE0": -15.7, "r²SCAN": -18.1, "PBEsol": -16.8}, "core's_part_of_a_in_HSE06_MHz": 2.71, "axial_b_MHz": {"HSE06": -1.95, "DD-PBE0": -1.96, "r²SCAN": -1.85, "PBEsol": -1.49}, "principal_values_in_HSE06_MHz": [-19.7, -15.2, -12.4], "axis_of_b_in_HSE06": "0.99 0.00 0.15", "quadrupole_coupling_eQVzz/h_MHz": {"HSE06": 5.83, "DD-PBE0": 5.82, "r²SCAN": 5.55, "PBEsol": 5.39}, "η_in_HSE06": 0.19}, {"nucleus": "¹⁷O", "count": 1, "place_Å": "0.35 -3.07 -1.17", "from_the_nearest_atom_with_the_most_spin_Å": 1.96, "neighbours": "2 Ga at 1.83 to 1.95 Å and 1 Fe at 1.96 Å", "spin_on_each_atom": {"HSE06": 0.135, "DD-PBE0": 0.133, "r²SCAN": 0.154, "PBEsol": 0.176}, "spin_in_its_sphere_in_HSE06": {"s": 0.008, "p": 0.106}, "isotropic_a_MHz": {"HSE06": -13.2, "DD-PBE0": -13.2, "r²SCAN": -15.6, "PBEsol": -13.2}, "core's_part_of_a_in_HSE06_MHz": 3.54, "axial_b_MHz": {"HSE06": -2.55, "DD-PBE0": -2.55, "r²SCAN": -2.53, "PBEsol": -2.15}, "principal_values_in_HSE06_MHz": [-18.3, -12.0, -9.42], "axis_of_b_in_HSE06": "-0.28 0.81 0.52", "quadrupole_coupling_eQVzz/h_MHz": {"HSE06": 4.42, "DD-PBE0": 4.43, "r²SCAN": 4.17, "PBEsol": 4.01}, "η_in_HSE06": 0.65}, {"nucleus": "¹⁷O", "count": 1, "place_Å": "0.32 0.07 -1.14", "from_the_nearest_atom_with_the_most_spin_Å": 1.96, "neighbours": "1 Ga at 1.84 Å, 1 Al at 1.89 Å and 1 Fe at 1.96 Å", "spin_on_each_atom": {"HSE06": 0.139, "DD-PBE0": 0.137, "r²SCAN": 0.159, "PBEsol": 0.182}, "spin_in_its_sphere_in_HSE06": {"s": 0.008, "p": 0.111}, "isotropic_a_MHz": {"HSE06": -12.9, "DD-PBE0": -12.9, "r²SCAN": -15.2, "PBEsol": -12.6}, "core's_part_of_a_in_HSE06_MHz": 3.7, "axial_b_MHz": {"HSE06": -2.6, "DD-PBE0": -2.61, "r²SCAN": -2.59, "PBEsol": -2.18}, "principal_values_in_HSE06_MHz": [-18.1, -11.7, -8.88], "axis_of_b_in_HSE06": "0.24 0.83 -0.51", "quadrupole_coupling_eQVzz/h_MHz": {"HSE06": 3.96, "DD-PBE0": 3.96, "r²SCAN": 3.67, "PBEsol": 3.45}, "η_in_HSE06": 0.86}, {"nucleus": "¹⁷O", "count": 1, "place_Å": "1.91 -1.53 0.70", "from_the_nearest_atom_with_the_most_spin_Å": 2.05, "neighbours": "3 Ga at 1.86 to 2.08 Å and 1 Fe at 2.05 Å", "spin_on_each_atom": {"HSE06": 0.087, "DD-PBE0": 0.086, "r²SCAN": 0.096, "PBEsol": 0.104}, "spin_in_its_sphere_in_HSE06": {"s": 0.006, "p": 0.068}, "isotropic_a_MHz": {"HSE06": -9.97, "DD-PBE0": -9.98, "r²SCAN": -11.4, "PBEsol": -10.0}, "core's_part_of_a_in_HSE06_MHz": 2.29, "axial_b_MHz": {"HSE06": -2.89, "DD-PBE0": -2.88, "r²SCAN": -3.04, "PBEsol": -2.95}, "principal_values_in_HSE06_MHz": [-15.7, -7.17, -7.0], "axis_of_b_in_HSE06": "0.91 -0.01 0.41", "quadrupole_coupling_eQVzz/h_MHz": {"HSE06": -2.69, "DD-PBE0": -2.69, "r²SCAN": -2.62, "PBEsol": -2.66}, "η_in_HSE06": 0.34}, {"nucleus": "¹⁷O", "count": 1, "place_Å": "-0.16 0.06 1.40", "from_the_nearest_atom_with_the_most_spin_Å": 2.13, "neighbours": "2 Ga at 1.87 to 2.01 Å, 1 Al at 2.00 Å and 1 Fe at 2.13 Å", "spin_on_each_atom": {"HSE06": 0.072, "DD-PBE0": 0.071, "r²SCAN": 0.08, "PBEsol": 0.088}, "spin_in_its_sphere_in_HSE06": {"s": 0.006, "p": 0.057}, "isotropic_a_MHz": {"HSE06": -9.19, "DD-PBE0": -9.18, "r²SCAN": -10.6, "PBEsol": -9.59}, "core's_part_of_a_in_HSE06_MHz": 1.88, "axial_b_MHz": {"HSE06": -2.65, "DD-PBE0": -2.64, "r²SCAN": -2.79, "PBEsol": -2.7}, "principal_values_in_HSE06_MHz": [-14.5, -6.58, -6.51], "axis_of_b_in_HSE06": "-0.01 0.79 0.62", "quadrupole_coupling_eQVzz/h_MHz": {"HSE06": -2.68, "DD-PBE0": -2.68, "r²SCAN": -2.61, "PBEsol": -2.67}, "η_in_HSE06": 0.38}, {"nucleus": "⁶⁹Ga", "count": 1, "place_Å": "-0.11 -3.06 -2.95", "from_the_nearest_atom_with_the_most_spin_Å": 3.3, "neighbours": "4 O at 1.83 to 1.86 Å", "spin_on_each_atom": {"HSE06": 0.005, "DD-PBE0": 0.005, "r²SCAN": 0.007, "PBEsol": 0.009}, "spin_in_its_sphere_in_HSE06": {"s": 0.001, "p": 0.003, "d": 0.002}, "isotropic_a_MHz": {"HSE06": 4.98, "DD-PBE0": 4.85, "r²SCAN": 6.39, "PBEsol": 9.05}, "axial_b_MHz": {"HSE06": 0.74, "DD-PBE0": 0.73, "r²SCAN": 0.79, "PBEsol": 0.91}, "principal_values_in_HSE06_MHz": [6.46, 4.54, 3.93], "axis_of_b_in_HSE06": "0.24 0.09 0.97", "quadrupole_coupling_eQVzz/h_MHz": {"HSE06": 14.6, "DD-PBE0": 14.7, "r²SCAN": 14.3, "PBEsol": 14.4}, "η_in_HSE06": 0.55}], "agreement_between_methods": {"about": "Each is against HSE06. The overlap is 1 − Σ|s − s′|/Σ(|s| + |s′|) over all atoms, and is 1 where their spins are the same. The counts and the mean are over the shells above that have a principal value of 5 MHz or more in HSE06, and the mean is of the changes' sizes, in the principal value whose axis lies nearest to that of HSE06's largest. DD-PBE0 has nearly HSE06's share of exact exchange in this host, so their agreement is little test.", "DD-PBE0": {"overlap_of_the_atoms'_spins": 1.0, "shells_with_the_same_sign_of_a": "7 of 7", "same_strongest_shell": true, "mean_change_in_the_largest_principal_value_percent": 1}, "r²SCAN": {"overlap_of_the_atoms'_spins": 0.98, "shells_with_the_same_sign_of_a": "7 of 7", "same_strongest_shell": false, "mean_change_in_the_largest_principal_value_percent": 15}, "PBEsol": {"overlap_of_the_atoms'_spins": 0.95, "shells_with_the_same_sign_of_a": "7 of 7", "same_strongest_shell": false, "mean_change_in_the_largest_principal_value_percent": 15}}, "host_crystal": {"space_group": "C2/m", "primitive_cell_Å": ["0.0000 3.0398 0.0000", "-1.3888 0.0000 5.6410", "6.1283 -1.5199 0.0022"], "supercell_matrix": [[-2, -2, -1], [-4, 1, 0], [1, -1, -2]], "nearest_image_Å": 12.6}, "run_times": ["a rough start in PBEsol or PBEsol+U, an HSE06 relaxation, and the couplings in HSE06 and then in the three other methods, in VASP (170 atoms): 5,400 s on 32 vCPUs (AMD EPYC)."]}